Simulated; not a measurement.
{"formula": "NaLiThS3", "space_group": "P2_1/m", "property": "electric field gradients and quadrupole couplings", "method": {"name": "r²SCAN", "program": "dft", "known_error": "In our tests on 74 crystals, 83 quadrupole couplings of various elements lay typically 10% from the measured ones, and within 25% four times in five, though small ones can be far off."}, "notes": ["The gradients are for atoms at rest. Vzz is the tensor's principal value of largest size. A coupling is the size of eQVzz/h, for the isotope's tabulated quadrupole moment Q (Stone, IAEA, INDC(NDS)-0833, 2021). A site's number counts its element's sites in the structure's order.", "Spin–orbit coupling is left out, which can move the gradients at and beside Th. In our tests it moved some heavy elements' by next to nothing, and Bi's in Bi₂Se₃ by over half.", "We haven't compared a gradient at Th with measurement, so the known error doesn't cover it.", "The remaining notes are on the crystal's structure and ground state.", "The gap in r²SCAN is typically 20 to 30% too narrow, by our tests."], "caution": "Some of these results are doubtful; see the notes after them.", "structure": {"cell": {"a": 6.984, "b": 4.144, "c": 9.566, "beta": 91.3}, "sites": [["Na", "2e", 0.0857, 0.25, 0.1798], ["Li", "2e", 0.8083, 0.25, 0.4811], ["Th", "2e", 0.4071, 0.25, 0.8076], ["S", "2e", 0.0803, 0.25, 0.6591], ["S", "2e", 0.4362, 0.25, 0.3364], ["S", "2e", 0.7261, 0.25, 0.009]], "relaxed_in": "r²SCAN", "starting_structure": "a calculated one from the Alexandria database"}, "values": {"sites": {"Na": {"Vzz_1e21_V_per_m2": 0.23, "asymmetry": 0.39, "Vzz_axis": "along c", "isotope": "23Na", "quadrupole_coupling_size_MHz": 0.566, "highest_NQR_line_MHz": 0.29}, "Li": {"Vzz_1e21_V_per_m2": 0.073, "asymmetry": 0.06, "isotope": "7Li", "quadrupole_coupling_size_MHz": 0.07, "highest_NQR_line_MHz": 0.035}, "Th": {"Vzz_1e21_V_per_m2": 13.2, "asymmetry": 0.6, "isotope": "229Th", "quadrupole_coupling_size_MHz": 990, "highest_NQR_line_MHz": 280}, "S1": {"Vzz_1e21_V_per_m2": -2.41, "asymmetry": 0.27, "isotope": "33S", "quadrupole_coupling_size_MHz": 4.05, "highest_NQR_line_MHz": 2.05}, "S2": {"Vzz_1e21_V_per_m2": 1.51, "asymmetry": 0.75, "isotope": "33S", "quadrupole_coupling_size_MHz": 2.54, "highest_NQR_line_MHz": 1.38}, "S3": {"Vzz_1e21_V_per_m2": 0.37, "asymmetry": 0.87, "isotope": "33S", "quadrupole_coupling_size_MHz": 0.626, "highest_NQR_line_MHz": 0.35}}}, "ground_state": {"method": "r²SCAN", "program": "dft", "energy_above_hull_meV_per_atom": 47, "magnetic_order": "none"}, "notes_on_the_results": {"notes": ["Where the asymmetry is near 1, Vzz's sign and axis say little.", "The remaining notes are on the crystal's structure and ground state.", "The crystal's relaxation moved far from the starting structure."]}, "run_times": {"this_property": ["r²SCAN single point with electric field gradients (12 atoms, 144 k-points): 17 s on 4 vCPUs (Intel Xeon)."]}}